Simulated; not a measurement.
{"formula": "Ba2NdMoO6", "space_group": "C2/m", "property": "relaxed structure and formation energy", "method": {"name": "r²SCAN+U (U = 2.7 eV on Mo)", "program": "our DFT code", "known_error": "On oxides and halides with a U in our tests, it missed measured formation enthalpies by 0.03 eV per atom and volumes by 1% on average. Its competing phases and elements may have used any of our builds. Put on one zero, their energies agreed within 0.13 meV per atom in nine of ten, but about one magnetic run in fifty ended in another state."}, "notes": ["A learned potential took the relaxation's first steps, and DFT finished it. No distortion of lower symmetry was looked for, except any that an order of spins or orbitals brings, so the crystal may be unstable against one.", "The hull is built from a list of measured and predicted phases of these elements, in the same method. Most of those were relaxed by a learned potential and then loosely by DFT, which in a few left the potential's cell as it was.", "The energies of the metals with a U, and of O₂, F₂ and Cl₂, each have a shift that is fitted to measured formation enthalpies.", "A label such as O1 counts that element's sites, in the structure's order.", "The formation energy is relative to bcc Ba, double hcp Nd, Mo's fitted energy and O₂'s fitted energy.", "Nd is calculated as trivalent, with its 4f electrons held in the core, so their moment and levels are left out. Its PAW file is pslibrary's, regenerated with an added f projector that was set by agreement with VASP.", "Holding 4f in the core leaves false steps in formation energy from one lanthanide to the next. In our tests against measurement, and relative to La₂O₃, the sesquioxides in plain r²SCAN are bound too weakly by 0.4 eV for each Pr, 0.25 for Nd and 0.1 for Sm, and too strongly by up to 0.1 for Tb to Er and 0.2 for Tm. Gd's and Lu's, with 4f in the valence, are 0.15 and 0.2 too weak on that scale. The steps are smaller in alloys. The energy above the hull mostly cancels these steps. A frozen 4f shell overstates the lanthanides' contraction. In our r²SCAN tests against measured cells, insulators' volumes were typically 2% too large with Pr or Nd and 1 to 2% too small with Dy to Tm, against 0.5% too large with Y, La or Lu.", "Its gap is called direct or indirect in the zone of the magnetic cell, which is twice as large as the crystal's primitive cell and folds its bands.", "The gap in r²SCAN+U may be too narrow, but a U on Mo or W can also open a gap in a crystal that is really a metal.", "r²SCAN+U can choose the wrong magnetic order, or give one to a crystal that really has none.", "A U can give moments to a compound with one d electron that really has none, as it does the metal SrVO₃, and VO₂, whose ions really pair.", "With a U, an order of the d orbitals can distort a crystal far more than it really does."], "caution": "Some of these results are doubtful; see the notes after them.", "structure": {"cell": {"a": 10.367, "b": 6.083, "c": 6.123, "beta": 125.72}, "sites": [["Ba", "4i", 0.248, 0, 0.7407], ["Nd", "2a", 0, 0, 0], ["Mo", "2d", 0, 0.5, 0.5], ["O", "4i", 0.2771, 0, 0.217], ["O", "8j", 0.0331, 0.266, 0.3028]], "relaxed_in": "r²SCAN+U (U = 2.7 eV on Mo)", "before_relaxation": {"source": "a calculated one from the Materials Project", "space_group": "Fm-3m", "cell": {"a": 8.661}, "sites": [["Ba", "8c", 0.25, 0.25, 0.25], ["Nd", "4a", 0, 0, 0], ["Mo", "4b", 0.5, 0.5, 0.5], ["O", "24e", 0.269, 0, 0]]}}, "values": {"formation_energy_eV_per_atom": -2.987, "energy_above_hull_meV_per_atom": 4, "band_gap_eV": 0.94, "gap_is_direct": false, "least_direct_gap_eV": 0.99, "density_g_per_cm3": 6.47, "volume_Å3_per_atom": 15.68, "magnetic_order_without_4f_moments": "antiferromagnetic", "kind_of_order_is_decided_in_this_method": true, "net_moment_without_4f_moments_μB_per_formula_unit": 0.0, "dimensions_of_bonding": 3, "is_polar": false, "nearest_neighbours_Å": {"Mo–O": 1.91, "Nd–O": 2.33, "Ba–O": 2.75}, "neighbours": {"Ba": "11 O at 2.75 to 3.28 Å [1 more O at 3.39 Å]", "Nd": "6 O (4 at 2.33 and 2 at 2.36 Å) [NdO₆ octahedron]", "Mo": "6 O (2 at 1.91 and 4 at 2.02 Å) [MoO₆ octahedron]", "O1": "1 Mo at 1.91 Å, 1 Nd at 2.36 Å and 3 Ba (1 at 2.75 and 2 at 3.08 Å)", "O2": "1 Mo at 2.02 Å, 1 Nd at 2.33 Å and 4 Ba (2 at 2.79 to 2.82 and 2 at 3.21 to 3.28 Å)"}, "shortest_distances_of_other_pairs_Å": {"Ba–Mo": 3.67, "Ba–Nd": 3.68}, "lowest_mixture_of_other_formulas": [{"formula": "Ba2MoO5", "space_group": "Pna2_1", "share_of_atoms": 0.4, "formation_energy_eV_per_atom": -2.771, "structure_is_by_analogy": true}, {"formula": "Ba2MoO4", "space_group": "Immm", "share_of_atoms": 0.35, "formation_energy_eV_per_atom": -2.735, "structure_is_from": "Alexandria"}, {"formula": "Nd2O3", "space_group": "Ia-3", "share_of_atoms": 0.25, "formation_energy_eV_per_atom": -3.705, "structure_is_from": "the Materials Project"}], "energy_above_that_mixture_meV_per_atom": 4}, "measured": ["Measured at an unlisted temperature, in space group P-1: a = 5.976 Å, b = 5.980 Å, c = 6.023 Å, α = 60.35°, β = 60.28° and γ = 89.99° (Cussen et al., Chemistry of Materials 18, 2855, 2006; COD 4002376). The relaxed volume is 2.0% larger. The relaxed crystal is more symmetric than the measured one: its cell's shape differs by strains of up to 1.5%, and its atoms are displaced by up to 0.29 Å.", "The measured magnetic order is antiferromagnetic, with both Nd and Mo moments ordered, at low temperature (quoted by Collins and Cussen, Journal of Solid State Chemistry, 2013). The calculation holds the 4f electrons of Nd in the core, and so leaves out their moments.", "The measured Néel temperature is 15 ± 1 K (quoted by Collins and Cussen, Journal of Solid State Chemistry, 2013). The calculation holds the 4f electrons of Nd in the core, and so leaves out their moments.", "A real order can be non-collinear, or repeat over a longer distance than any of the few arrangements that are calculated.", "Measured on Ba2NdMoO6 (P-1): volume 15.36 Å³/atom (diffraction)."], "notes_on_the_results": {"notes": ["The crystal's relaxation began in space group Fm-3m with 10 atoms in the primitive cell, and didn't keep that symmetry.", "Through its 11 O, Ba shares faces with 4 Ba, 3 Nd and 3 Mo, edges with 2 Ba, 1 Nd and 1 Mo, and corners with 10 Ba. Through its 6 O, Nd shares faces with 6 Ba, edges with 2 Ba, and corners with 6 Mo. Through its 6 O, Mo shares faces with 6 Ba, edges with 2 Ba, and corners with 6 Nd.", "Another structure of this formula, one from the Materials Project in space group P-1, is level with the crystal, and has nearly the same volume.", "Occupations of the d shells' natural orbitals, out of 1 for each spin, with U = 2.7 eV on Mo: Mo, majority 0.97, 0.41, 0.38, 0.33, 0.32 and minority 0.39, 0.38, 0.28 × 2, 0.23.", "The electrons with a U may settle in several states, and this is the lowest that a search found in this cell. The orbitals with a U have less symmetry than the starting structure, and the atoms were free to follow."]}, "run_times": {"relaxation_and_ground_state": ["The learned potential PET-OMat, first guess at the structure, which DFT may not use (10 atoms): 9 s on 4 vCPUs (AMD EPYC).", "Our DFT code, r²SCAN+U single point, 4 runs (10 atoms, 4×4×4 k-mesh, spin-polarised): 9 to 26 s each on 4 vCPUs (AMD EPYC), summing to 61 s.", "Our DFT code, r²SCAN+U search for the lowest filling of the orbitals, 3 runs (spin-polarised, light settings): from 29 s (20 atoms, 8 k-points) to 1.7 min (10 atoms, 16 k-points) on 4 vCPUs, summing to 3.1 min.", "Our DFT code, r²SCAN+U single point, 10 runs: from 7 s to 28 s (both of those: 10 atoms, 4×4×4 k-mesh, spin-polarised) on 4 vCPUs, summing to 3.2 min.", "Our DFT code, r²SCAN+U single point, 7 runs (spin-polarised): from 12 s (10 atoms, 6×6×6 k-mesh) to 37 s (20 atoms, 108 k-points) on 16 vCPUs (AMD EPYC), summing to 2.0 min.", "Our DFT code, r²SCAN+U relaxation (10 atoms, 5×5×5 k-mesh, spin-polarised, 6 steps): 30 s on 4 vCPUs (AMD EPYC).", "Our DFT code, r²SCAN+U relaxation, 2 runs (10 atoms, 5×5×5 k-mesh, spin-polarised): 11 s (5 steps) and 51 s (17 steps) on 16 vCPUs (AMD EPYC).", "Our DFT code, r²SCAN+U single point with band energies, 3 runs (20 atoms, 108 k-points, spin-polarised): from 28 s (bands at 15 k-points) to 47 s (bands at 238 k-points) on 16 vCPUs (AMD EPYC), summing to 1.9 min.", "Together these used 1.9 vCPU-hours."]}}